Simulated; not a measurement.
{"property": "how strain changes a point defect's energies", "host": "rock-salt TaC", "formula": "TaC", "defect": "Li on a site of Ta", "symbol": "Li_Ta", "method": "Plane-wave PAW DFT, in a supercell of 128 sites with 6×6×6 k-points, Methfessel–Paxton smearing of 0.2 eV and the defect's own symmetry, at 0 K and without vibrations, dispersion or spin–orbit coupling. It started on that site and was rattled and relaxed, and no other site was searched. PBEsol relaxed the atoms to 0.005 eV/Å without strain, and to 0.01 at each strain of the series. r²SCAN and RPBE each moved the atoms again, without strain. Each method has its own lattice and elastic constants, and its cutoff's middle is 390 eV in PBEsol, 450 eV in r²SCAN and 390 eV in RPBE. Each relaxed cell was searched for lower electronic states of that symmetry. A strained one starts from the unstrained structure and magnetic order, so another form may come lower under strain. Dipoles come from the stress less the perfect supercell's, averaged over the defect's own symmetry.", "known_error": "On about 4×4×4 k-points the main method (PBEsol, or RPBE in Fe, Co and Ni) missed 63 measured volumes of solutes and vacancies in elemental metals by just over 25% of their mean size on average, with every clear sign right, which narrowly fails a mark that was set beforehand. It was worst in iron and for both vacancies that were checked, whose contractions came out about twice the measured ones. No compound was checked. The series' departures from straight lines depend on the k-mesh, and are unsure.", "definitions": "Strain and stress are positive in tension. The conventional cell's a lies along x and its b in the plane of x and y, and tensors are listed as xx, yy, zz, yz, xz and xy. The elastic dipole is minus the formation energy's slope in the strain, with the atoms' chemical potentials fixed. The relaxation volume is that energy's slope in the pressure, where 1 Å³ is 6.24 meV/GPa. It's the crystal's change of volume at a fixed number of sites. An atom's listed neighbours are only its nearest, and may leave out bonds that are over about a tenth longer. Under biaxial strain the crystal is a film on the named plane with a free face, and under uniaxial stress a bar along the named direction with free sides, both by linear elasticity.", "notes": [], "host_crystal": {"space_group": "Fm-3m", "a_b_c_Å": {"PBEsol": [4.439, 4.439, 4.439], "r²SCAN": [4.462, 4.462, 4.462], "RPBE": [4.495, 4.495, 4.495]}, "volume_per_atom_Å3": {"PBEsol": 10.93, "r²SCAN": 11.1, "RPBE": 11.36}, "bulk_modulus_GPa": {"PBEsol": 341, "r²SCAN": 336, "RPBE": 310}, "elastic_constants_in_PBEsol_GPa": {"C11": 774, "C12": 125, "C44": 185}}, "structure_in_PBEsol": {"point_group_within_0.04_Å": "m-3m", "in_words": "One Li has 6 C at 2.24 Å, and lies on a site of Ta, which in the perfect crystal has 6 neighbours at a mean 2.22 Å.", "nearest_atoms_Å": ["Li 0.00 0.00 0.00", "C 2.24 0.00 0.00", "C 0.00 0.00 -2.24", "C 0.00 0.00 2.24", "C 0.00 -2.24 0.00", "C 0.00 2.24 0.00", "C -2.24 0.00 0.00"]}, "Bader_charges_and_volumes_in_PBEsol": "Li +0.87 e and 2.8 Å³; the perfect host's C -1.86 e and 10.9 Å³; the perfect host's Ta +1.86 e and 10.9 Å³", "elastic_dipole_eV": {"PBEsol": [-4.1, -4.1, -4.1, 0.0, 0.0, 0.0], "r²SCAN": [-3.7, -3.7, -3.7, 0.0, 0.0, 0.0], "RPBE": [-3.5, -3.5, -3.5, 0.0, 0.0, 0.0]}, "relaxation_volume_Å3": {"PBEsol": -1.9, "r²SCAN": -1.8, "RPBE": -1.8}, "slopes_of_the_formation_energy": {"meV_per_%_of_biaxial_strain": {"(0 0 1)": {"PBEsol": 68, "r²SCAN": 61, "RPBE": 58}}, "meV_per_%_of_strain_under_uniaxial_stress": {"[1 0 0]": {"PBEsol": 29, "r²SCAN": 26, "RPBE": 25}}}, "agreement_of_the_methods": "Each of the defect's volumes and slopes has 3 methods. Of the 3 that aren't close to zero, they agree on every sign, and their range is a median 15% of the largest size.", "series_in_PBEsol": {"hydrostatic_pressure": {"volume_change_%": [-1.5, 0.0, 1.5], "pressure_GPa": [5.29, 0.0, -4.95], "defect": {"change_in_formation_energy_meV": [-68, 0, 55], "mean_distance_from_Li_to_its_6_nearest_C_Å": [2.22, 2.237, 2.254]}}, "biaxial_strain_on_(0 0 1)": {"strain_%": [-2.0, -1.0, 0.0, 1.0, 2.0], "stress_GPa": [-19.39, -9.12, 0.0, 8.07, 15.18], "volume_change_per_unit_strain": 1.68, "defect": {"change_in_formation_energy_meV": [-223, -90, 0, 51, 73], "mean_distance_from_Li_to_its_6_nearest_C_Å": [2.2, 2.218, 2.237, 2.256, 2.275]}}, "uniaxial_stress_along_[1 0 0]": {"strain_%": [-1.0, 0.0, 1.0], "stress_GPa": [-7.78, 0.0, 7.0], "volume_change_per_unit_strain": 0.72, "defect": {"change_in_formation_energy_meV": [-38, 0, 19], "mean_distance_from_Li_to_its_6_nearest_C_Å": [2.229, 2.237, 2.245]}}}, "run_times": ["PBEsol relaxation, in the DFT code (128 atoms): 49 s on 32 vCPUs (AMD EPYC).", "PBEsol relaxation and search for lower states of the perfect supercell, in the DFT code (128 atoms): 142 s on 32 vCPUs (Intel Xeon).", "PBEsol relaxation and search for lower states, in the DFT code (128 atoms): 490 s on 32 vCPUs (AMD EPYC).", "PBEsol relaxations and searches for lower states under strain of the perfect supercell, in the DFT code, 3 runs (128 atoms): 517 to 1,836 s each on 32 vCPUs (AMD EPYC, Intel Xeon).", "PBEsol relaxations and searches for lower states under strain, in the DFT code, 3 runs (128 atoms): 1,424 to 2,836 s each on 32 vCPUs (Intel Xeon).", "r²SCAN relaxation and search for lower states of the perfect supercell, in the DFT code (128 atoms): 193 s on 32 vCPUs (AMD EPYC).", "r²SCAN relaxation and search for lower states, in the DFT code (128 atoms): 1,021 s on 32 vCPUs (AMD EPYC 9755).", "RPBE relaxation and search for lower states of the perfect supercell, in the DFT code (128 atoms): 167 s on 32 vCPUs (Intel Xeon).", "RPBE relaxation and search for lower states, in the DFT code (128 atoms): 726 s on 32 vCPUs (AMD EPYC 9755)."]}